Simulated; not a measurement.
{"formula": "CrPd2Si3", "space_group": "Pmc2_1", "property": "magnetic moments under pressure", "method": {"name": "r²SCAN, from cells of slightly less and more volume with the shape and atoms relaxed, at 0 K", "program": "dft", "known_error": "In our tests of r²SCAN on three strongly magnetic metals, the net moment's fall with pressure was within 12% of the measured one in two of them, but three times too small in YFe₂, and in 29 crystals whose d ln m/d ln V was 1 or more, another meta-GGA found no magnetic order in half, and typically differed by a factor of two in the rest."}, "notes": ["The remaining notes are on the crystal's structure and ground state.", "r²SCAN puts the magnetic metals Cr, Fe and Co too low in energy beside many of their compounds, so one that has been made can seem unstable, most of all where that element is among its competing phases.", "r²SCAN can give a metal moments that are too large, or that the real one lacks, and can choose the wrong order."], "caution": "The crystal's structure or ground state is in some doubt; see the notes after the results.", "structure": {"cell": {"a": 3.334, "b": 9.035, "c": 5.449}, "sites": [["Cr", "2a", 0, 0.1086, 0], ["Pd", "2a", 0, 0.1986, 0.4993], ["Pd", "2b", 0.5, 0.4608, 0.4903], ["Si", "2a", 0, 0.3657, 0.1592], ["Si", "2b", 0.5, 0.0394, 0.3], ["Si", "2b", 0.5, 0.2754, 0.8247]], "relaxed_in": "r²SCAN", "starting_structure": "a guess, made by putting other elements into a known structure and scaling its cell"}, "values": {"log_moment_slope_with_log_volume": 4.52, "hydrostatic_bulk_modulus_GPa": 177}, "ground_state": {"method": "r²SCAN", "program": "dft", "energy_above_hull_meV_per_atom": 90, "magnetic_order": "antiferromagnetic"}, "notes_on_the_results": {"notes": ["With 2% less and more volume (steps of 0.02 in ln V), and the shape and atoms relaxed, in the same magnetic order, the pressure changes by +3.71 and −3.35 GPa, which is a bulk modulus of 177 GPa. Each 1% of volume changes a by 0.41%, b by 0.30% and c by 0.29%.", "The integral of the spin density's size, which is 0.13 μB per atom, changes by −8.29% when squeezed and by +9.79% when stretched, so d ln m/d ln V is 4.52.", "The remaining notes are on the crystal's structure and ground state.", "Against the structure on which the magnetic orders were first compared, the lowest one's relaxation strains the crystal by up to 1.8% and shifts atoms by up to 0.05 Å."]}, "run_times": {"this_property": ["r²SCAN relaxation in a fixed cell, 8 runs (24 atoms, 280 k-points, spin-polarised): from 86 s (2 steps) to 4.1 min (5 steps) on 16 vCPUs (Intel Xeon), summing to 22 min."]}}